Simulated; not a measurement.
{"formula": "Sc2Hf4In3N3", "space_group": "C2/c", "property": "relaxed structure and formation energy", "method": {"name": "r²SCAN", "program": "dft", "known_error": "On compounds other than oxides and halides in our tests, it missed measured formation enthalpies by 0.06 eV per atom and volumes by 1.6% on average. Its competing phases and elements may have used any of our builds. Put on one zero, their energies agreed within 0.13 meV per atom in nine of ten, but about one magnetic run in fifty ended in another state."}, "notes": ["A learned potential took the relaxation's first steps, and DFT finished it. No distortion of lower symmetry was looked for, except any that an order of spins or orbitals brings, so the crystal may be unstable against one.", "The values with spin–orbit coupling rest on a further run, with no atom moved. All the others leave it out.", "The hull is built from a list of measured and predicted phases of these elements, in the same method. Most of those were relaxed by a learned potential and then loosely by DFT, which in a few left the potential's cell as it was.", "In our tests the cohesive energies of 22 transition metals missed by 0.4 eV per atom on average, and a compound carries its elements' errors in proportion.", "The states at the Fermi level are averaged over about 0.1 eV.", "A label such as Hf1 counts that element's sites, in the structure's order.", "Our list of phases has no other structure of this formula, so none was compared."], "values": {"formation_energy_eV_per_atom": -1.233, "energy_above_hull_meV_per_atom": 0, "cohesive_energy_eV_per_atom": 5.82, "band_gap_eV": 0.0, "states_at_fermi_level_per_eV_per_atom": 0.26, "unenhanced_sommerfeld_coefficient_mJ_per_K2_per_mol_of_atoms": 0.62, "density_g_per_cm3": 9.76, "volume_Å3_per_atom": 16.87, "magnetic_order": "none", "formation_energy_with_spin_orbit_eV_per_atom": -1.234, "band_gap_with_spin_orbit_eV": 0.0, "states_at_fermi_level_with_spin_orbit_per_eV_per_atom": 0.26, "dimensions_of_bonding": 3, "is_polar": false, "nearest_neighbours_Å": {"Hf–N": 2.22, "Sc–N": 2.25, "Hf–In": 3.08}, "neighbours": {"Sc": "3 N (2 at 2.25 and 1 at 2.26 Å), 8 Hf (2 at 3.05, 2 at 3.24 and 4 at 3.29 Å), 1 Sc at 3.06 Å and 3 In (2 at 3.09 and 1 at 3.10 Å)", "Hf1 and Hf2": "3 N at 2.22 to 2.23 Å, 5 Hf at 3.04 to 3.29 Å, 4 Sc at 3.05 to 3.29 Å and 3 In at 3.08 to 3.09 Å", "In1 and In2": "4 Hf at 3.08 to 3.09 Å, 2 Sc at 3.09 to 3.10 Å and 6 In at 3.24 to 3.33 Å [anticuboctahedron]", "N1 and N2": "4 Hf at 2.22 to 2.23 Å and 2 Sc at 2.25 to 2.26 Å [NHf₄Sc₂ octahedron, angles 85 to 95°]"}, "lowest_mixture_of_other_formulas": [{"formula": "Hf2InN", "space_group": "P6_3/mmc", "share_of_atoms": 0.59, "formation_energy_eV_per_atom": -1.136, "structure_is_by_analogy": true}, {"formula": "ScIn", "space_group": "P4/mmm", "share_of_atoms": 0.205, "formation_energy_eV_per_atom": -0.556, "structure_is_from": "the Materials Project"}, {"formula": "Sc5Hf3N8", "space_group": "R-3m", "share_of_atoms": 0.205, "formation_energy_eV_per_atom": -2.153, "structure_is_from": "Alexandria"}], "energy_above_that_mixture_meV_per_atom": -7}, "structure": {"cell": {"a": 9.818, "b": 5.672, "c": 14.908, "beta": 102.68}, "sites": [["Sc", "8f", 0.0536, 0.0817, 0.9164], ["Hf", "8f", 0.1102, 0.4131, 0.0813], ["Hf", "8f", 0.2247, 0.4183, 0.4187], ["In", "4e", 0, 0.5777, 0.25], ["In", "8f", 0.1698, 0.0863, 0.2508], ["N", "4c", 0.25, 0.25, 0], ["N", "8f", 0.0843, 0.2527, 0.5]], "relaxed_in": "r²SCAN", "before_relaxation": {"source": "a calculated one from the Open Quantum Materials Database", "space_group": "C2/c", "cell": {"a": 9.833, "b": 5.679, "c": 14.958, "beta": 102.69}, "sites": [["Sc", "8f", 0.0535, 0.0817, 0.9166], ["Hf", "8f", 0.1104, 0.4131, 0.0811], ["Hf", "8f", 0.2247, 0.4184, 0.4189], ["In", "4e", 0, 0.5799, 0.25], ["In", "8f", 0.1686, 0.085, 0.2508], ["N", "4c", 0.25, 0.25, 0], ["N", "8f", 0.0845, 0.2534, 0.5]]}}, "notes_on_the_results": {"notes": ["Through its 3 N, Sc shares edges with 1 Sc and 2 Hf, and corners with 1 Sc (Sc–N–Sc 180°) and 8 Hf. Through its 3 N, each Hf shares edges with 1 Sc and 2 Hf, and corners with 4 Sc and 5 Hf (Hf–N–Hf 94 to 180°). That count leaves out In.", "The formation energy is relative to hcp Sc (ferromagnetic in r²SCAN, unlike the real metal; the moments lower that metal by about 40 meV per Sc atom), hcp Hf, tetragonal In and N₂ molecules.", "No lower state came from starting with parallel spins."]}, "run_times": {"relaxation_and_ground_state": ["The learned potential PET-MAD, first guess at the structure, which DFT may not use (24 atoms): 13 s on 4 vCPUs (Intel Xeon).", "r²SCAN single point (24 atoms, 24 k-points, spin-polarised): 83 s on 4 vCPUs (Intel Xeon).", "r²SCAN single point, 4 runs (24 atoms): from 16 s (72 k-points, light settings) to 48 s (243 k-points) on 16 vCPUs (Intel Xeon), summing to 1.9 min.", "r²SCAN relaxation, 2 runs (24 atoms): 23 s (98 k-points, 5 steps) and 98 s (243 k-points, 4 steps) on 16 vCPUs.", "r²SCAN single point with band energies (24 atoms, 120 k-points, bands at 164 k-points): 1.7 min on 16 vCPUs (Intel Xeon).", "r²SCAN single point with density of states (24 atoms, 50 k-points, 400-point k-mesh for the density of states): 53 s on 16 vCPUs (Intel Xeon).", "r²SCAN+SOC single point with density of states (24 atoms, 50 k-points, 400-point k-mesh for the density of states): 2.9 min on 16 vCPUs (Intel Xeon).", "Together these used 2.6 vCPU-hours."]}}